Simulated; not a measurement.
{"formula": "Cr(SeO3)F", "space_group": "P-1", "property": "electric field gradients and quadrupole couplings", "method": {"name": "r²SCAN+U (U = 1 eV on Cr)", "program": "dft", "known_error": "In our tests on 74 crystals, none a known magnet or with a U, 83 quadrupole couplings lay typically 10% from the measured ones, but small ones can be far off, and in four salts with nearly degenerate d orbitals Fe's Mössbauer splittings were mostly 1.6 to 3 times too large."}, "notes": ["The gradients are for atoms at rest. Vzz is the tensor's principal value of largest size. A coupling is the size of eQVzz/h, for the isotope's tabulated quadrupole moment Q (Stone, IAEA, INDC(NDS)-0833, 2021). A site's number counts its element's sites in the structure's order.", "The gradients are those of the magnetic state, whose order, uneven filling of the orbitals or slight distortion can give a site a gradient or an asymmetry that the structure's symmetry forbids. Where it makes a site's atoms differ, the largest is given. An NQR line leaves out the hyperfine field of that order, which would split it.", "The remaining notes are on the crystal's structure and ground state.", "In our tests on oxides, the gap in r²SCAN with a U missed measured ones by 0.5 eV on average, and was about as often too wide as too narrow.", "r²SCAN+U can choose the wrong magnetic order, or give one to a crystal that really has none."], "structure": {"cell": {"a": 3.886, "b": 6.267, "c": 6.313, "alpha": 101.98, "beta": 89.93, "gamma": 101.75}, "sites": [["Cr", "2i", 0.0721, 0.2163, 0.1795], ["Se", "2i", 0.205, 0.7778, 0.3295], ["O", "2i", 0.0389, 0.1181, 0.8541], ["O", "2i", 0.1214, 0.2691, 0.4952], ["O", "2i", 0.2135, 0.5297, 0.1779], ["F", "2i", 0.4273, 0.7944, 0.8167]], "relaxed_in": "r²SCAN+U (U = 1 eV on Cr)", "starting_structure": "a calculated one from the Open Quantum Materials Database"}, "values": {"sites": {"Cr": {"Vzz_1e21_V_per_m2": 3.64, "asymmetry": 0.33, "isotope": "53Cr", "quadrupole_coupling_size_MHz": 13.2, "highest_NQR_line_MHz": 6.71}, "Se": {"Vzz_1e21_V_per_m2": -36.1, "asymmetry": 0.17}, "O1": {"Vzz_1e21_V_per_m2": 12.2, "asymmetry": 0.6, "Vzz_axis": "towards a neighbouring Se", "isotope": "17O", "quadrupole_coupling_size_MHz": 7.53, "highest_NQR_line_MHz": 2.13}, "O2": {"Vzz_1e21_V_per_m2": 13.4, "asymmetry": 0.3, "Vzz_axis": "towards a neighbouring Se", "isotope": "17O", "quadrupole_coupling_size_MHz": 8.32, "highest_NQR_line_MHz": 2.45}, "O3": {"Vzz_1e21_V_per_m2": 15.0, "asymmetry": 0.28, "Vzz_axis": "towards a neighbouring Se", "isotope": "17O", "quadrupole_coupling_size_MHz": 9.3, "highest_NQR_line_MHz": 2.75}, "F": {"Vzz_1e21_V_per_m2": 14.2, "asymmetry": 0.09}}}, "ground_state": {"method": "r²SCAN+U", "program": "dft", "energy_above_hull_meV_per_atom": 0, "magnetic_order": "antiferromagnetic"}, "notes_on_the_results": {"notes": ["By Löwdin's projections, O1's p orbital along the axis of Vzz holds 1.43 electrons, and the two across it 1.77 each on average; O2's p orbital along the axis of Vzz holds 1.41 electrons, and the two across it 1.78 each on average; O3's p orbital along the axis of Vzz holds 1.39 electrons, and the two across it 1.78 each on average. These counts move charge from anions to cations, so they compare only between sites with like neighbours, and to about 0.03 electron. In our tests such counts followed large changes of a gradient, but not always those of about 10%."]}, "run_times": {"this_property": ["r²SCAN+U single point with electric field gradients (24 atoms, 144 k-points, spin-polarised): 29 s on 16 vCPUs (AMD EPYC).", "r²SCAN+U single point (24 atoms, 144 k-points, spin-polarised): 42 s on 16 vCPUs (AMD EPYC).", "Together these used 19 vCPU-minutes."]}}